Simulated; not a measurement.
{"formula": "ZrSn2F8", "space_group": "C2/m", "property": "Bader charges", "method": {"name": "r²SCAN+rVV10, with Bader's analysis of the density", "program": "our DFT code", "known_error": "In our tests on over 100 crystals, our DFT code's and VASP's mean charges of an element differed by 0.01 e in the median, and by about 0.3 e at most, in perchlorates, where our DFT code's match a calculation with all the electrons."}, "notes": ["A Bader charge is not an oxidation state: in a salt it's usually smaller, and in an alloy it also counts how the atoms share the space.", "Our own script averages the atoms' charges, and gives any maximum of the density on a bond between two like atoms of a non-metal or metalloid to those atoms.", "The values leave out spin–orbit coupling.", "The remaining notes are on the crystal's structure and ground state.", "The gap of a halide in r²SCAN+rVV10 is typically 25 to 35% too narrow, by our tests."], "values": {"mean_charges_e": {"Zr": 2.9, "Sn": 1.68, "F": -0.78}, "mean_basin_volumes_Å3": {"Zr": 9.7, "Sn": 18.7, "F": 12.7}}, "structure": {"cell": {"a": 14.858, "b": 3.859, "c": 5.583, "beta": 112}, "sites": [["Zr", "2a", 0, 0, 0], ["Sn", "4i", 0.3248, 0, 0.3523], ["F", "4i", 0.0959, 0, 0.3922], ["F", "4i", 0.1278, 0, 0.9545], ["F", "4i", 0.2803, 0, 0.6779], ["F", "4i", 0.5013, 0, 0.7978]], "relaxed_in": "r²SCAN+rVV10", "starting_structure": "a calculated one from the Alexandria database"}, "ground_state": {"method": "r²SCAN+rVV10", "program": "our DFT code", "energy_above_hull_meV_per_atom": 75, "magnetic_order": "none"}, "notes_on_the_results": {"notes": ["The remaining notes are on the crystal's structure and ground state.", "Another structure of this formula, one from Alexandria in space group C2/m too but with its atoms arranged differently, lies 26 meV per atom below the crystal."]}, "run_times": {"this_property": ["Our DFT code, r²SCAN+rVV10 single point with Bader charges (11 atoms, 315 k-points): 8 s on 16 vCPUs (AMD EPYC)."]}}